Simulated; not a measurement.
{"step": "SiH2N(CH3)2* → N(CH3)2* + SiH2*", "face": "TaSi₂(10-12)", "about": "Part of a network of reactions for the thermal atomic layer deposition of TaSi2 on itself. The slab was cut from the crystal at rev-vdW-DF2's lattice (a = 4.800, c = 6.586 Å), and is 7.6 Å thick, with its lowest 52% of atoms held and Si outermost. In rev-vdW-DF2 it had the lowest surface energy of 24 endings of 6 low-index faces that aren't polar, each in its smallest cell, at chemical potentials midway between those of the film's equilibria with its two neighbouring solids. In rev-vdW-DF2's tests of this slab with Cl, CO and an adatom, a finer k-mesh than the energies' moved an energy of adsorption by up to 0.009 eV (0.6%), a wider cell (where the site was the same) by 0.01 eV (0.7%), and more held layers by 0.06 eV (3.8%), where the percentages are of those energies' mean size.", "method": "Plane-wave PAW DFT in our DFT code. rev-vdW-DF2 made the structures and vibrations, from starts that learned potentials proposed, and r²SCAN+rVV10, optB88-vdW and RPBE are single points on those structures. optB88-vdW is close kin to rev-vdW-DF2, so their agreement shows little, and RPBE has no dispersion, so it binds large fragments too weakly. A star marks what is adsorbed. Each fragment is alone in its cell on a clean face, where a film that grows is crowded and rough. Energies are electronic, with no zero-point energy unless they say so. The slab is Ta27Si60, with its lowest 45 atoms held, in a cell of 1.53 nm² by 25 Å, with a dipole correction. Its k-mesh is 2×2 shifted for structures and 3×3 shifted for energies, which are extrapolated from a Gaussian smearing of 0.2 eV. Each energy had a search for lower electronic states. rev-vdW-DF2's also tested for a magnet, and the other methods have spin only where it found one. Wavenumbers are with the slab held still, so by the reduced mass the stretch of a bond to one of its atoms is too low, by up to about half where that atom is much the lighter. Reactants and products are each at their lowest found, and apart, from runs that aren't among those timed here. Atoms count as bonded within 1.22 times the sum of their covalent radii plus 0.1 Å, and hollows of different stacking aren't told apart.", "search": "The learned potential PET-MAD began 18 scans and 40 guesses with the bonds half made, and refined the lowest, which it also tried at 24 other places. Another learned potential climbed from 32 copies of the lowest tops. DFT tried 4 of the lowest paths, and a lower one may exist. Moves between sites and conformers are taken to be faster than the step. One calculator jumped between all these structures, which is the likely cause of any warning on its trajectory's energy.", "known_errors": ["Against 15 barriers of small molecules on Ru, Rh, Ir and NiAl, derived from measurements (three are those of functionals that match molecular beams, one of them RPBE), the mean absolute error was 0.41 eV (46% of the mean size) in rev-vdW-DF2, 0.50 (55%) in r²SCAN+rVV10, 0.35 (39%) in optB88-vdW and 0.16 (18%) in RPBE. On average rev-vdW-DF2 put the 7 from the gas 0.56 eV (77%) too low, the 5 splittings on the surface 0.29 eV (31%) too low and the 3 recombinations 0.28 eV (22%) too high. In rev-vdW-DF2, 29 differences between them of over 0.2 eV (0.87 on average) were 58% off, and 86% had the right sign. So rev-vdW-DF2 missed our pass mark (0.2 eV and 25%, with differences under 50% off and 85% right in sign). RPBE met it. Trends between faces are barely tested. No measured case had a halogen, a precursor or a large ligand, or was on Mo or a silicide.", "A random 162 steps were searched again on PET-MAD alone, about three times as hard and from another seed. In rev-vdW-DF2 its top was over 0.1 eV lower (about 14% of a typical barrier) in 24, and that much higher in 11. Only 10 of the lower ones were converged saddles that lead to the products, and those were at most 0.5 eV lower.", "As a test of the program alone, VASP made r²SCAN+rVV10 single points on the same structures for 1099 steps of smaller fragments without spin. Its barriers differed from our DFT code's by a mean 0.004 eV (0.6% of their mean size), and by at most 0.03."], "outcome": "The top is a saddle that was converged on DFT's forces, with a negative curvature along its mode. DFT relaxations from its two sides gave the structures before and after it. Those could stop at 0.05 eV/Å, so either may be a shelf and no true minimum.", "top_above_the_reactants_eV": {"rev-vdW-DF2": 0.53, "r²SCAN+rVV10": 0.58, "optB88-vdW": 0.61, "RPBE": 0.63, "range": "0.10 eV, 17% of their mean size (0.08 eV without RPBE)"}, "reaction_energy_eV": {"rev-vdW-DF2": -0.14, "r²SCAN+rVV10": -0.15, "optB88-vdW": -0.01, "RPBE": 0.04, "range": "0.19 eV, of values near zero (0.14 eV without RPBE)", "signs": "differ, but only by RPBE's"}, "rates": {"about": "By transition-state theory, at kT/h over the highest in free energy of the top and the two sides, with no tunnelling, diffusion or count of equivalent paths. Where two fragments meet, a constant is per site, and is to be multiplied by both coverages. The adsorbate's atoms vibrate harmonically on a rigid slab, with imaginary modes and those under 50 cm⁻¹ raised to that, which understates the entropy of what is loosely bound.", "°C": [200, 300, 400], "forward": {"rev-vdW-DF2_zero_point_change_to_the_top_eV": -0.07, "rev-vdW-DF2_prefactor_over_the_top_at_300_°C_per_s": "6.3e+12", "log10_rate_constant_per_s": {"rev-vdW-DF2": [7.9, 8.8, 9.4], "r²SCAN+rVV10": [7.4, 8.3, 9.0], "optB88-vdW": [7.0, 8.0, 8.8], "RPBE": [6.8, 7.9, 8.6], "range": [1.1, 0.9, 0.8], "range_without_RPBE": [0.9, 0.8, 0.6]}}, "backward": {"rev-vdW-DF2_zero_point_change_to_the_top_eV": -0.02, "rev-vdW-DF2_prefactor_over_the_top_at_300_°C_per_s": "1.8e+13", "log10_rate_constant_per_s": {"rev-vdW-DF2": [6.3, 7.6, 8.4], "r²SCAN+rVV10": [5.7, 7.0, 8.0], "optB88-vdW": [6.8, 8.0, 8.8], "RPBE": [7.1, 8.2, 9.0], "range": [1.4, 1.2, 1.0], "range_without_RPBE": [1.1, 1.0, 0.8]}}}, "in_rev-vdW-DF2": {"apart": {"SiH2N(CH3)2*": "N to 1 Si; Si to 1 Si and 1 Ta", "N(CH3)2*": "N to 1 Si and 1 Ta", "SiH2*": "Si to 2 Si and 2 Ta; H to 1 Ta"}, "along_the_path": {"before": {"eV_against_the_top_on_the_structures_mesh": -0.28, "parting_N5–Si10_Å": 1.97, "bonded": "N to 1 Si; Si to 1 Si and 2 Ta; H to 1 Ta"}, "top": {"eV_against_the_top_on_the_structures_mesh": 0.0, "parting_N5–Si10_Å": 2.82, "bonded": "N to 1 Si; Si to 1 Si and 2 Ta; H to 1 Ta"}, "after": {"eV_against_the_top_on_the_structures_mesh": -0.04, "parting_N5–Si10_Å": 3.4, "bonded": "N to 1 Si; Si to 1 Si and 2 Ta; H to 1 Ta"}}, "at_the_top": {"bonds_to_the_slab_Å": {"N5–Si(s)": [1.78], "Si10–Ta(s)": [2.54, 2.66], "Si10–Si(s)": [2.55], "H12–Ta(s)": [1.9]}, "own_bonds_Å": {"C1–N5": 1.46, "N5–C6": 1.46, "Si10–H11": 1.5, "Si10–H12": 1.66}, "bader_charge_e": -0.93, "bader_charges_e": {"C1": 0.33, "N5": -1.39, "C6": 0.32, "Si10": 0.97}, "work_function_eV": {"clean": 4.94, "with_it": 4.4}, "d_band_centre_of_the_bonded_atoms_when_clean_eV": 0.62, "largest_move_of_a_slab_atom_Å": 0.16, "wavenumbers_cm-1": "79i 89 94 123 192 198 230 283 287 292 333 497 500 541 618 920 1030 1069 1115 1130 1221 1240 1383 1406 1412 1427 1433 1450 1489 2115 2880 2883 2939 2943 2979 3004", "structure_Å": "C1 0.00 0.00 2.18; H2 0.05 -0.96 1.65; H3 0.46 -0.13 3.18; H4 -1.07 0.26 2.32; N5 0.71 1.05 1.45; C6 0.69 2.30 2.20; H7 1.24 3.09 1.66; H8 1.17 2.16 3.19; H9 -0.34 2.66 2.36; Si10 3.49 0.74 1.03; H11 3.45 0.96 2.51; H12 3.05 2.31 0.72; Si(s) 0.77 1.11 -0.33; Ta(s) 3.19 2.20 -1.17; Ta(s) 4.56 -0.71 -0.76; Si(s) 5.66 1.66 0.07"}}, "run_times": ["a search for a fragment's poses with the learned potential PET-MAD (99 atoms): 496 s on 16 vCPUs (AMD EPYC).", "a search for a step's saddles with the learned potential PET-MAD (99 atoms): 496 s on 16 vCPUs (Intel Xeon).", "rev-vdW-DF2 search for a saddle and its ends in our DFT code, with the learned potential PET-MAD choosing the steps, 2 runs (99 atoms): 1,472 to 1,730 s each on 16 vCPUs (Intel Xeon).", "rev-vdW-DF2 relaxation of a slab in our DFT code (87 atoms): 36 s on 16 vCPUs (AMD EPYC).", "rev-vdW-DF2 single point on a slab in our DFT code, with a search for lower electronic states, 3 runs (87 to 99 atoms): 24 to 796 s each on 16 vCPUs (AMD EPYC, Intel Xeon).", "r²SCAN+rVV10 single point on a slab in our DFT code, with a search for lower electronic states, 2 runs (87 to 99 atoms): 135 to 248 s each on 16 vCPUs (AMD EPYC).", "optB88-vdW single point on a slab in our DFT code, with a search for lower electronic states, 2 runs (87 to 99 atoms): 43 to 77 s each on 16 vCPUs (AMD EPYC).", "RPBE single point on a slab in our DFT code, with a search for lower electronic states, 2 runs (87 to 99 atoms): 48 to 87 s each on 16 vCPUs (AMD EPYC, Intel Xeon).", "searches for saddles and their ends with a learned potential, and not DFT (99 atoms): 34 s on one shared H100.", "rev-vdW-DF2 force constants of an adsorbate by finite differences in our DFT code, 2 runs (99 atoms): 919 to 1,270 s each on 16 vCPUs (AMD EPYC)."]}